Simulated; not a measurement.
{"formula": "MgZn3Se4", "space_group": "I-42m", "property": "band gap under pressure", "method": {"name": "r²SCAN, from cells of slightly less and more volume with the shape and atoms relaxed, at 0 K", "program": "dft", "known_error": "In our tests of r²SCAN on nine mostly stiff crystals without moments, the gap's dE/d ln V was on average 1.0 eV from the measured one and its dE/dP 7 meV per GPa, though a soft crystal's error per GPa can be many times that."}, "notes": ["The remaining notes are on the crystal's structure and ground state.", "The gap in r²SCAN is typically 20 to 30% too narrow, by our tests."], "structure": {"cell": {"a": 5.739, "c": 11.465}, "sites": [["Mg", "2a", 0, 0, 0], ["Zn", "2b", 0, 0, 0.5], ["Zn", "4d", 0, 0.5, 0.25], ["Se", "8i", 0.2422, 0.2422, 0.3718]], "relaxed_in": "r²SCAN", "starting_structure": "a calculated one from the Alexandria database"}, "values": {"gap_slope_with_pressure_meV_per_GPa": 70.2, "gap_slope_with_log_volume_eV": -4.27, "least_direct_gap_slope_with_log_volume_eV": -4.27, "hydrostatic_bulk_modulus_GPa": 60.8}, "ground_state": {"method": "r²SCAN", "program": "dft", "energy_above_hull_meV_per_atom": 11, "band_gap_eV": 2.18, "magnetic_order": "none"}, "notes_on_the_results": {"notes": ["With 2% less and more volume (steps of 0.02 in ln V), and the shape and atoms relaxed, the pressure changes by +1.27 and −1.16 GPa, which is a bulk modulus of 60.8 GPa. Each 1% of volume changes a by 0.34% and c by 0.33%.", "The r²SCAN gap changes by +86 meV when squeezed and by −85 meV when stretched, so dE/d ln V is −4.27 eV and dE/dP is 70.2 meV per GPa.", "The gap stays direct, so the least direct gap has nearly the same slope."]}, "run_times": {"this_property": ["r²SCAN relaxation in a fixed cell, 5 runs (8 atoms, 200 k-points): from 14 s (1 step) to 35 s (2 steps) on 4 vCPUs (AMD EPYC), summing to 2.2 min.", "r²SCAN single point with band energies, 3 runs (8 atoms, 75 k-points, bands at 37 k-points): 9 to 21 s each on 4 vCPUs (AMD EPYC), summing to 51 s.", "Together these used 12 vCPU-minutes."]}}